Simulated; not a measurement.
{"formula": "Li3TaO4", "space_group": "P2/c", "property": "Seebeck coefficient against doping and temperature", "of": {"carriers": "electrons"}, "method": {"name": "Boltzmann equation at a constant relaxation time, on r²SCAN's bands with spin–orbit coupling", "program": "The DFT code and BoltzTraP2 26.3.1", "known_error": "In our only tests with gaps over 1 eV in r²SCAN, on three oxides and TiCoSb, whose gaps reach 2.2 eV, it fell short of all 14 measured coefficients, typically by a third. Our checks add no k-points between the lines that a note describes, so a value can occasionally be off by several times what they show, above all where many bands cross near an edge, as in a supercell."}, "notes": ["Each mass is that of one parabolic band with as many electrons and the same conductivity or Seebeck coefficient.", "The values without an axis are for grains of all orientations side by side. In so low a symmetry the axes are the conductivity's principal ones, which are found anew at each doping and temperature.", "While one sign of carrier conducts, the coefficient depends on how the relaxation time changes with energy, and not on its length. The second set of values has scattering in proportion to the density of states, which in doped crystals missed measurements by more, nearly always falling short, and sometimes had the wrong sign.", "Doping only moves the Fermi level in the static crystal's bands, which is crude at 10²¹ per cm³. Phonon drag and polarons are left out, and whether the crystal can be so doped or so heated isn't calculated.", "The remaining notes are on the crystal's structure and ground state.", "In a wide-gap oxide of Ti, V, Nb, Ta, Mo or W, the gap in r²SCAN is typically 0 to 15% below the measured edge of absorption, by our tests."], "caution": "Some of these results are doubtful; see the notes after them.", "values": {"net_doping_per_cm3": [1e+18, 1e+19, 1e+20, 1e+21], "seebeck_coefficient_microvolt_per_K": {"300 K": [-724, -525, -327, -136], "600 K": [-785, -586, -388, -191], "900 K": [-816, -618, -420, -221]}, "seebeck_coefficient_with_scattering_by_density_of_states_microvolt_per_K": {"300 K": [-691, -493, -295, -105], "600 K": [-758, -559, -361, -166], "900 K": [-795, -596, -398, -201]}, "seebeck_coefficient_by_axis_microvolt_per_K": {"best conducting": {"300 K": [-734, -536, -338, -148], "600 K": [-792, -594, -395, -197], "900 K": [-818, -619, -420, -220]}, "second": {"300 K": [-714, -515, -317, -120], "600 K": [-794, -595, -397, -204], "900 K": [-831, -633, -434, -238]}, "third": {"300 K": [-718, -520, -322, -134], "600 K": [-762, -564, -365, -165], "900 K": [-796, -598, -399, -201]}}, "conductivity_over_relaxation_time_1e18_per_ohm_m_s": {"300 K": [0.0059, 0.059, 0.58, 5.3], "600 K": [0.0045, 0.045, 0.44, 4.1], "900 K": [0.0035, 0.035, 0.35, 3.2]}, "conductivity_over_relaxation_time_by_axis_1e18_per_ohm_m_s": {"best conducting": {"300 K": [0.0074, 0.074, 0.73, 7.1], "600 K": [0.0061, 0.061, 0.61, 5.7], "900 K": [0.0048, 0.048, 0.48, 4.5]}, "second": {"300 K": [0.0054, 0.054, 0.53, 4.7], "600 K": [0.0037, 0.037, 0.37, 3.5], "900 K": [0.0031, 0.031, 0.31, 2.9]}, "third": {"300 K": [0.0049, 0.049, 0.48, 4.2], "600 K": [0.0036, 0.036, 0.35, 3.1], "900 K": [0.0025, 0.025, 0.25, 2.2]}}, "fermi_level_above_the_conduction_band_bottom_eV": {"300 K": [-0.16, -0.1, -0.04, 0.04], "600 K": [-0.37, -0.25, -0.13, 0.0], "900 K": [-0.6, -0.43, -0.25, -0.06]}, "conductivity_mass_in_electron_masses": {"300 K": [4.8, 4.8, 4.8, 5.3], "600 K": [6.3, 6.3, 6.4, 6.9], "900 K": [8.1, 8.1, 8.2, 8.7]}, "seebeck_mass_in_electron_masses": {"300 K": [5.9, 5.9, 5.9, 5.3], "600 K": [4.8, 4.8, 4.7, 4.4], "900 K": [4.1, 4.1, 4.0, 3.8]}, "highest_power_factor_over_relaxation_time_1e10_W_per_m_K2_s": {"300 K": 10, "600 K": 15, "900 K": 16}, "doping_at_that_power_factor_per_cm3": {"300 K": 6e+20, "600 K": 1e+21, "900 K": 1e+21}, "seebeck_coefficient_at_that_power_factor_microvolt_per_K": {"300 K": -173, "600 K": -191, "900 K": -221}, "gap_of_these_bands_eV": 5.08}, "structure": {"cell": {"a": 6.007, "b": 5.983, "c": 12.771, "beta": 103.52}, "sites": [["Li", "2e", 0, 0.109, 0.25], ["Li", "2e", 0, 0.6668, 0.25], ["Li", "2f", 0.5, 0.6199, 0.25], ["Li", "4g", 0.1249, 0.1253, 0.5828], ["Li", "4g", 0.1739, 0.3767, 0.0915], ["Li", "4g", 0.3248, 0.125, 0.9245], ["Ta", "2f", 0.5, 0.0903, 0.25], ["Ta", "4g", 0.3008, 0.3773, 0.4164], ["O", "4g", 0.0928, 0.386, 0.9119], ["O", "4g", 0.0964, 0.1393, 0.4207], ["O", "4g", 0.2595, 0.1136, 0.7451], ["O", "4g", 0.2711, 0.3612, 0.2583], ["O", "4g", 0.4291, 0.3878, 0.5746], ["O", "4g", 0.4352, 0.1413, 0.0919]], "relaxed_in": "r²SCAN", "starting_structure": "a calculated one from the Materials Project"}, "ground_state": {"method": "r²SCAN", "program": "dft", "energy_above_hull_meV_per_atom": 0, "magnetic_order": "none"}, "notes_on_the_results": {"notes": ["The bands have a gap of 5.08 eV, against a gap of 5.13 eV without spin–orbit coupling.", "The sums count the calculated bands' states within 1.2 eV of the band edges, with BoltzTraP2's limit on the Fermi function's argument (fd._FD_XMAX) set to 60. For the second set, our script finds the mean squared velocity at each energy in bins of 0.005 meV, on up to eight randomly shifted k-meshes.", "BoltzTraP2 interpolated the bands from 1,080 k-points that symmetry leaves distinct, and misses further points near the edges by about 1 meV. The crystal's lattice planes lie up to 12.4 Å apart, so each k-point near a band edge was put on a line of 16 across the zone, at right angles to those planes. As a check, the sums were repeated with lines of half as many, and with a Fourier series that is smoother from one line to the next, each time with other random shifts. That changes the given tables of Seebeck coefficients and conductivities by 1% or less, with a coefficient's size taken as at least 86 μV/K and at most 500.", "The highest power factor is sought among the dopings of 10¹⁷ to 10²¹ per cm³ that give the coefficient the carriers' own sign, and leave the Fermi level within 0.5 eV of the gap. At 600 and 900 K it is still rising at one of those limits."]}, "run_times": {"this_property": ["r²SCAN+SOC single point with band energies, 10 runs (48 atoms, 24 k-points): from 59 s (bands at 33 k-points) to 15 min (bands at 125 k-points) on 16 vCPUs, summing to 52 min.", "BoltzTraP2, band interpolation and Boltzmann transport, 3 runs (48 atoms, 44 bands): from 37 s (544 irreducible k-points) to 54 s (1,080 irreducible k-points) on 4 vCPUs, summing to 2.4 min.", "Together these used 14 vCPU-hours."]}}